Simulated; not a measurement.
{"formula": "Cr3Mn3P2", "space_group": "C2", "property": "relaxed structure and formation energy", "method": {"name": "r²SCAN", "program": "dft", "known_error": "On magnetic metals in our tests, it missed measured formation enthalpies by 0.08 eV per atom and volumes by 2% on average. Its competing phases and elements may have used any of our builds. Put on one zero, their energies agreed within 0.13 meV per atom in nine of ten, but about one magnetic run in fifty ended in another state."}, "notes": ["A learned potential took the relaxation's first steps, and DFT finished it. No distortion of lower symmetry was looked for, except any that an order of spins or orbitals brings, so the crystal may be unstable against one.", "The hull is built from a list of measured and predicted phases of these elements, in the same method. Most of those were relaxed by a learned potential and then loosely by DFT, which in a few left the potential's cell as it was.", "In our tests the cohesive energies of 22 transition metals missed by 0.4 eV per atom on average, and a compound carries its elements' errors in proportion.", "The states at the Fermi level are averaged over about 0.1 eV.", "A label such as Cr1 counts that element's sites, in the structure's order.", "r²SCAN puts the magnetic metals Cr, Fe and Co too low in energy beside many of their compounds, so one that has been made can seem unstable, most of all where that element is among its competing phases. In our tests, the formation energies of CoSb, Co₂P, Zr₂Co, HfCo₂, FeGe, FeSi and Cr₃Si lay about 0.1 to 0.2 eV per atom above measured ones, but those of Pt's alloys with Cr or Fe (CrPt₃, FePt, FePt₃ and Fe₃Pt) lay about as far below.", "r²SCAN can give a metal moments that are too large, or that the real one lacks, and can choose the wrong order.", "r²SCAN's large moments on Cr or Mn made several metals' volumes over 5% too large in our tests."], "structure": {"cell": {"a": 13.433, "b": 4.736, "c": 9.384, "beta": 134.58}, "sites": [["Cr", "4c", 0.0813, 0, 0.4707], ["Cr", "4c", 0.1111, 0.4653, 0.6919], ["Cr", "4c", 0.2112, 0.9881, 0.8779], ["Mn", "4c", 0.0399, 0.2274, 0.8996], ["Mn", "4c", 0.1398, 0.7469, 0.174], ["Mn", "4c", 0.1657, 0.4755, 0.4515], ["P", "4c", 0.0487, 0.7222, 0.8445], ["P", "4c", 0.2043, 0.2494, 0.2537]], "relaxed_in": "r²SCAN", "before_relaxation": {"source": "a calculated one from the Materials Project", "space_group": "C2", "cell": {"a": 12.728, "b": 4.427, "c": 8.996, "beta": 134.79}, "sites": [["Cr", "4c", 0.0775, 0, 0.4722], ["Cr", "4c", 0.1029, 0.4574, 0.6801], ["Cr", "4c", 0.2221, 0.9861, 0.8933], ["Mn", "4c", 0.0346, 0.2126, 0.8902], ["Mn", "4c", 0.1477, 0.7349, 0.1754], ["Mn", "4c", 0.1694, 0.462, 0.4475], ["P", "4c", 0.0394, 0.7196, 0.8344], ["P", "4c", 0.2056, 0.2274, 0.2534]]}}, "values": {"formation_energy_eV_per_atom": -0.336, "energy_above_hull_meV_per_atom": 52, "cohesive_energy_eV_per_atom": 3.7, "band_gap_eV": 0.0, "states_at_fermi_level_per_eV_per_atom": 0.57, "unenhanced_sommerfeld_coefficient_mJ_per_K2_per_mol_of_atoms": 1.35, "density_g_per_cm3": 5.98, "volume_Å3_per_atom": 13.29, "magnetic_order": "antiferromagnetic", "kind_of_order_is_decided_in_this_method": true, "net_moment_μB_per_formula_unit": 0.0, "dimensions_of_bonding": 3, "is_polar": true, "nearest_neighbours_Å": {"Cr–P": 2.34, "Mn–P": 2.37}, "neighbours": {"Cr1": "2 P at 2.44 and 2.51 Å, 5 Mn at 2.58 to 3.00 Å and 7 Cr at 2.60 to 3.14 Å", "Cr2": "2 P at 2.43 and 2.54 Å, 8 Cr at 2.58 to 3.14 Å and 4 Mn (2 at 2.82, 1 at 2.93 and 1 at 2.94 Å)", "Cr3": "3 P (1 at 2.34, 1 at 2.46 and 1 at 2.57 Å), 7 Cr at 2.58 to 2.93 Å and 3 Mn (1 at 2.67 and 2 at 2.70 Å)", "Mn1": "4 P at 2.37 to 2.49 Å, 6 Mn at 2.66 to 3.16 Å and 4 Cr (2 at 2.70, 1 at 2.82 and 1 at 2.93 Å)", "Mn2": "4 P at 2.40 to 2.46 Å, 3 Cr (1 at 2.67, 1 at 2.82 and 1 at 3.00 Å) and 7 Mn at 2.70 to 3.16 Å", "Mn3": "3 P (1 at 2.37, 1 at 2.48 and 1 at 2.49 Å), 5 Cr at 2.58 to 2.94 Å and 5 Mn at 2.66 to 2.94 Å", "P1": "4 Cr at 2.34 to 2.57 Å and 5 Mn at 2.40 to 2.48 Å", "P2": "6 Mn at 2.37 to 2.49 Å and 3 Cr (1 at 2.44, 1 at 2.46 and 1 at 2.54 Å)"}, "lowest_mixture_of_other_formulas": [{"formula": "Mn2P", "space_group": "Pnma", "share_of_atoms": 0.562, "formation_energy_eV_per_atom": -0.553, "structure_is_by_analogy": true}, {"formula": "Cr", "share_of_atoms": 0.25}, {"formula": "Cr2P", "space_group": "P-62m", "share_of_atoms": 0.188, "formation_energy_eV_per_atom": -0.406, "structure_is_from": "the Materials Project"}], "energy_above_that_mixture_meV_per_atom": 52}, "notes_on_the_results": {"notes": ["Through its 2 P, Cr1 shares an edge with 1 Mn, and corners with 5 Cr (Cr–P–Cr 72 to 140°) and 9 Mn. Through its 2 P, Cr2 shares an edge with 1 Cr, and corners with 3 Cr (Cr–P–Cr 71 to 79°) and 11 Mn. Through its 3 P, Cr3 shares edges with 1 Cr and 2 Mn, and corners with 6 Cr (Cr–P–Cr 71 to 140°) and 12 Mn. Through their 4 P, Mn1 and Mn2 each share edges with 1 Cr and 6 Mn, and corners with 12 Cr and 6 Mn (Mn–P–Mn 69 to 151°). Through its 3 P, Mn3 shares edges with 1 Cr and 2 Mn, and corners with 8 Cr and 10 Mn (Mn–P–Mn 69 to 144°).", "The formation energy is relative to antiferromagnetic bcc Cr, antiferromagnetic δ-Mn (lower in r²SCAN than its usual form) and black P (measured enthalpies usually start from red P or else from white P, which lies higher).", "The Mn₂P in the mixture lies 18 meV per atom below a measured form, which is in space group P-62m (COD 1539073).", "Another structure of this formula, one from the Materials Project in space group C2 too, with much the same sites, lies 6 meV per atom above the crystal."]}, "run_times": {"relaxation_and_ground_state": ["The learned potential PET-OMat, first guess at the structure, which DFT may not use (16 atoms): 7 s on 4 vCPUs (AMD EPYC).", "r²SCAN single point (16 atoms, 48 k-points, spin-polarised): 2.3 min on 4 vCPUs (AMD EPYC).", "r²SCAN relaxation, 9 runs (spin-polarised): from 36 s (16 atoms, 180 k-points, 3 steps) to 3.0 min (16 atoms, 180 k-points, 13 steps) on 16 vCPUs (AMD EPYC), summing to 17 min.", "r²SCAN single point, 55 runs (spin-polarised): from 16 s (16 atoms, 192 k-points, light settings) to 1.7 min (16 atoms, 576 k-points) on 16 vCPUs, summing to 34 min.", "r²SCAN single point with band energies (32 atoms, 288 k-points, bands at 179 k-points, spin-polarised): 4.2 min on 16 vCPUs (AMD EPYC).", "Together these used 15 vCPU-hours."]}}